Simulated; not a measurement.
{"formula": "Ti5RhSb2", "space_group": "I4/mcm", "property": "orbital make-up of the electronic states", "method": {"name": "r²SCAN, with Löwdin's projections of the states", "program": "our DFT code", "known_error": "In our tests on 61 crystals, our DFT code and VASP agreed within 0.05 eV on a centre and 1 point on a share nine times in ten, but another choice of orbitals often changes a share by 10 to 60% of itself, and typically moves a centre by 0.1 eV, or by 0.3 for an early metal's d and 0.7 for a metal's p."}, "notes": ["Our DFT code projects the states on free atoms' orbitals, made orthogonal by Löwdin's method, and our own script averages over energy, so counts and shares are approximate.", "A shell's centre is the mean energy of the middle 80% of its filled states, over all its element's atoms, and its marks are the means around their 10% and 90% points. Its count includes its share of the bonds, so a formally empty shell has one too.", "Energies are from the Fermi level, and states are counted down to −12 eV, or −17 for Ti 3d, Sb 5s and Sb 5p. A shell may have gaps between its marks, so its centre is a mean and needn't be a level. Weight in a distant band can pull a mark far out, and the centre too.", "Densities of states are of both spins, and are converged to about 5%, except beside narrow peaks and in dips. Those at the Fermi level are averaged over about 0.1 eV, so beside a steep edge they take in its tail.", "The rest of the states lies in shells that aren't named, such as most elements' outer s, or in no orbital, as between the atoms. Most metals' empty p shells aren't projected on, so their neighbours' counts and shares take in part of that weight.", "These states are calculated without spin–orbit coupling, which would split Sb 5p."], "caution": "The crystal's structure or ground state is in some doubt; see the notes after the results.", "structure": {"cell": {"a": 10.449, "c": 5.241}, "sites": [["Ti", "4b", 0, 0.5, 0.25], ["Ti", "16k", 0.0731, 0.2104, 0], ["Rh", "4a", 0, 0, 0.25], ["Sb", "8h", 0.1632, 0.6632, 0]], "relaxed_in": "r²SCAN", "starting_structure": "a calculated one from the Materials Project"}, "values": {"filled_shells": {"Ti 3d": {"electrons_per_atom": 3.0, "centre_eV": -1.62, "lower_mark_eV": -4.3, "upper_mark_eV": -0.3}, "Rh 4d": {"electrons_per_atom": 8.2, "centre_eV": -3.23, "lower_mark_eV": -4.6, "upper_mark_eV": -1.4}, "Sb 5s": {"electrons_per_atom": 1.5, "centre_eV": -10.5, "lower_mark_eV": -11.3, "upper_mark_eV": -7.8}, "Sb 5p": {"electrons_per_atom": 3.8, "centre_eV": -3.87, "lower_mark_eV": -5.6, "upper_mark_eV": -2.1}}, "states_at_the_fermi_level_per_eV_per_atom": 1.03, "mean_states_per_eV_per_atom_in_ranges_from_the_fermi_level": {"−1.5 to 0 eV": 0.94, "−0.3 to 0 eV": 0.93, "0 to 0.3 eV": 1.09, "0 to 1.5 eV": 1.08}, "shares_at_the_fermi_level_percent": {"Ti 3d": 81, "Rh 4d": 8, "Sb 5p": 2, "the rest": 8}, "states_at_the_fermi_level_per_eV_per_atom_of_its_element": {"Ti 3d": 1.34, "Rh 4d": 0.67, "Sb 5s": 0.01, "Sb 5p": 0.081}}, "ground_state": {"method": "r²SCAN", "program": "our DFT code", "energy_above_hull_meV_per_atom": 46, "magnetic_order": "antiferromagnetic"}, "notes_on_the_results": {"notes": ["Within 1.5 eV of the Fermi level the density of states, per eV and atom and averaged over about 0.1 eV, is highest (1.42) at +1.40 eV. Within 1.5 eV of the Fermi level it is lowest (0.65) at the lower end of that range.", "The remaining notes are on the crystal's structure and ground state.", "DFT often gives a metal weak moments that the real one lacks, so this one's may not be real."]}, "run_times": {"this_property": ["Our DFT code, r²SCAN single point with density of states (32 atoms, 112 k-points, 637-point k-mesh for the density of states, spin-polarised): 2.7 min on 16 vCPUs (AMD EPYC)."]}}